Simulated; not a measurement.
{"formula": "CuInS2", "space_group": "I-42d", "property": "sound speeds, the Debye temperature, and rough estimates of the thermal conductivity", "method": {"name": "Christoffel's equation for sound, starting from the crystal as relaxed in LAK", "program": "VASP 6.6.1", "run_in": "LAK", "by_quantity": ["Debye temperature, longitudinal speed of sound, transverse speed of sound: LAK, from the elastic constants"], "in_general": "The elastic constants, from strained cells in the ground state's own method, give the speeds and the Debye temperature. Cahill's model gives the conductivity of a glass, and Slack's formula a rough one for the crystal, with no scattering calculated and the anharmonicity guessed from Poisson's ratio. In our test on 51 measured crystals, with r²SCAN's elastic constants, Slack's was typically off by a factor of 2.6, either way. The ground state's own program gives the stresses. Our own scripts fit the elastic constants to them, and apply the published formulas."}, "values": {"longitudinal_sound_speed_of_a_polycrystal_in_km/s": 4.84, "shear_sound_speed_of_a_polycrystal_in_km/s": 2.51, "Debye_mean_of_the_sound_speeds_in_km/s": 2.77, "highest_sound_speed_in_any_direction_in_km/s": 5.17, "lowest_sound_speed_in_any_direction_in_km/s": 1.95, "acoustic_impedance_of_a_polycrystal_in_MRayl": 21.8, "Debye_temperature_from_the_elastic_constants_in_K": 293, "least_lattice_thermal_conductivity_at_300_K_by_Cahill's_model_in_W/(m_K)": 0.64, "lattice_thermal_conductivity_at_300_K_by_Slack's_formula_in_W/(m_K)": 3.1}, "structure": {"cell": {"a": 5.614, "c": 11.332}, "sites": [["Cu", "4a", 0, 0, 0], ["In", "4b", 0, 0, 0.5], ["S", "8d", 0.2272, 0.25, 0.125]], "relaxed_in": "LAK", "starting_structure": "a measured one from the Crystallography Open Database"}, "notes_on_the_results": {"notes": ["Sound, from the elastic constants by VASP's LAK: in a polycrystal 4.84 km/s lengthwise and 2.51 in shear, from a bulk modulus of 68.0 GPa, a shear modulus of 28.3 GPa and a density of 4.51 g/cm³. Its acoustic impedance is 21.8 MRayl.", "The three waves' speeds in km/s are 4.46, 2.98 and 2.91 along a; 4.55, 2.98 and 2.98 along c. Over all directions they range from 1.95 to 5.17.", "Debye temperature: 293 K, from a mean speed of 2.77 km/s, which is over the single crystal's directions and weights the slowest waves most.", "Cahill's model gives 0.64 W/(m K) at 300 K for the conductivity that its lattice would have as a glass, which is roughly the least that it could have.", "Slack's formula gives 3.1 W/(m K) at 300 K, for 8 atoms in the primitive cell and a Grüneisen parameter of 1.88, which is only guessed from Poisson's ratio, 0.32. No scattering of phonons was calculated."]}, "run_times": {"this_calculation": ["The learned potential PET-OMat, finite-difference Hessian to precondition DFT's relaxation, 4 runs (8 atoms): 11 s each on 4 vCPUs (AMD EPYC), summing to 44 s.", "VASP, LAK relaxation in a fixed cell for the elastic constants, 4 runs (8 atoms, 12×12×12 k-mesh): from 14 min (3 steps) to 62 min (6 steps) on 32 vCPUs, summing to 2.2 h.", "Together these used 69 vCPU-hours."]}}